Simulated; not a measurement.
{"formula": "Rb2BrClF8", "space_group": "Immm", "property": "relaxed structure and formation energy", "method": {"name": "r²SCAN", "program": "dft", "known_error": "On oxides and halides in our tests, it missed measured formation enthalpies by 0.07 eV per atom and volumes by 1% on average. Its competing phases and elements may have used any of our builds. Put on one zero, their energies agreed within 0.13 meV per atom in nine of ten, but about one magnetic run in fifty ended in another state."}, "notes": ["A learned potential took the relaxation's first steps, and DFT finished it. No distortion of lower symmetry was looked for, except any that an order of spins or orbitals brings, so the crystal may be unstable against one.", "The hull is built from a list of measured and predicted phases of these elements, in the same method. Most of those were relaxed by a learned potential and then loosely by DFT, which in a few left the potential's cell as it was.", "A label such as F1 counts that element's sites, in the structure's order.", "The formation energy is relative to bcc Rb, solid Br₂, Cl₂ molecules and F₂ molecules.", "Our list of phases has no other structure of this formula, so none was compared.", "The gap of a halide in r²SCAN is typically 25 to 35% too narrow, by our tests."], "structure": {"cell": {"a": 5.308, "b": 6.594, "c": 11.707}, "sites": [["Rb", "4i", 0, 0, 0.2857], ["Br", "2b", 0, 0.5, 0.5], ["Cl", "2d", 0.5, 0, 0.5], ["F", "4h", 0, 0.2117, 0.5], ["F", "4j", 0.5, 0, 0.1643], ["F", "8l", 0, 0.3073, 0.1111]], "relaxed_in": "r²SCAN", "before_relaxation": {"source": "a calculated one, made by putting other elements into a structure from the Materials Project or the Crystallography Open Database and relaxing it with the learned potential PET-OMat", "space_group": "Immm", "cell": {"a": 5.529, "b": 6.722, "c": 11.873}, "sites": [["Rb", "4i", 0, 0, 0.2833], ["Br", "2b", 0, 0.5, 0.5], ["Cl", "2d", 0.5, 0, 0.5], ["F", "4h", 0, 0.2133, 0.5], ["F", "4j", 0.5, 0, 0.1638], ["F", "8l", 0, 0.309, 0.1108]]}}, "values": {"formation_energy_eV_per_atom": -1.637, "energy_above_hull_meV_per_atom": 22, "cohesive_energy_eV_per_atom": 2.57, "band_gap_eV": 3.71, "gap_is_direct": true, "least_direct_gap_eV": 3.71, "density_g_per_cm3": 3.55, "volume_Å3_per_atom": 17.07, "magnetic_order": "none", "dimensions_of_bonding": 3, "is_polar": false, "nearest_neighbours_Å": {"Cl–F": 1.82, "Br–F": 1.9, "Rb–F": 2.87}, "neighbours": {"Rb": "12 F at 2.87 to 3.35 Å [distorted RbF₁₂ anticuboctahedron]", "Br": "4 F (2 at 1.90 and 2 at 1.92 Å) [BrF₄ square]", "Cl": "4 F at 1.82 Å", "F1": "1 Br at 1.90 Å and 2 Rb at 2.87 Å", "F2": "1 Br at 1.92 Å and 4 Rb (2 at 3.01 and 2 at 3.35 Å)", "F3": "1 Cl at 1.82 Å and 3 Rb (1 at 2.88 and 2 at 3.18 Å)"}, "shortest_distances_of_other_pairs_Å": {"Rb–Cl": 3.65}, "lowest_mixture_of_other_formulas": [{"formula": "RbBrF6", "space_group": "R-3", "share_of_atoms": 0.667, "formation_energy_eV_per_atom": -1.576, "structure_is_by_analogy": true}, {"formula": "RbClF2", "space_group": "R-3m", "share_of_atoms": 0.333, "formation_energy_eV_per_atom": -1.825, "structure_is_from": "our own calculations"}], "energy_above_that_mixture_meV_per_atom": 22}, "notes_on_the_results": {"notes": ["No moments survive from a start with parallel spins.", "The band gap is direct, at the zone-boundary point k = (0, 0, 1). The valence bands are as high at Γ, to within 0.01 eV. Here k is in the reciprocal axes of the conventional cell."]}, "run_times": {"relaxation_and_ground_state": ["r²SCAN single point, 2 runs (12 atoms): 13 s (48 k-points, spin-polarised) and 20 s (240 k-points) on 4 vCPUs (Intel Xeon).", "r²SCAN relaxation (12 atoms, 48 k-points, 5 steps): 6 s on 4 vCPUs (Intel Xeon 6975P-C).", "r²SCAN single point with band energies, 2 runs (12 atoms, 48 k-points): 5 s (bands at 15 k-points) and 20 s (bands at 54 k-points) on 4 vCPUs.", "Together these used 4.3 vCPU-minutes."]}}